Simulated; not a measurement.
{"formula": "MnIrTe4", "space_group": "P2/m", "property": "orbital make-up of the electronic states", "method": {"name": "r²SCAN+rVV10, with Löwdin's projections of the states", "program": "our DFT code", "known_error": "In our tests on 61 crystals, our DFT code and VASP agreed within 0.05 eV on a centre and 1 point on a share nine times in ten, but another choice of orbitals often changes a share by 10 to 60% of itself, and typically moves a centre by 0.1 eV, or by 0.3 for an early metal's d and 0.7 for a metal's p."}, "notes": ["Our DFT code projects the states on free atoms' orbitals, made orthogonal by Löwdin's method, and our own script averages over energy, so counts and shares are approximate.", "A shell's centre is the mean energy of the middle 80% of its filled states, over all its element's atoms, and its marks are the means around their 10% and 90% points. Its count includes its share of the bonds, so a formally empty shell has one too.", "Energies are from the Fermi level, and states are counted down to −12 eV, or −17 for Te 5s and Te 5p. A shell may have gaps between its marks, so its centre is a mean and needn't be a level. Weight in a distant band can pull a mark far out, and the centre too.", "Densities of states are of both spins, and are converged to about 5%, except beside narrow peaks and in dips. Those at the Fermi level are averaged over about 0.1 eV, so beside a steep edge they take in its tail.", "The rest of the states lies in shells that aren't named, such as most elements' outer s, or in no orbital, as between the atoms. Most metals' empty p shells aren't projected on, so their neighbours' counts and shares take in part of that weight.", "These states are calculated without spin–orbit coupling, which would split Ir 5d and Te 5p.", "The remaining notes are on the crystal's structure and ground state.", "r²SCAN+rVV10 can give a metal moments that are too large, or that the real one lacks, and can choose the wrong order."], "values": {"filled_shells": {"Mn 3d": {"electrons_per_atom": 5.5, "centre_eV": -3.42, "lower_mark_eV": -4.6, "upper_mark_eV": -1.7}, "Ir 5d": {"electrons_per_atom": 8.1, "centre_eV": -2.88, "lower_mark_eV": -5.2, "upper_mark_eV": -1.0}, "Te 5s": {"electrons_per_atom": 1.9, "centre_eV": -11.56, "lower_mark_eV": -12.7, "upper_mark_eV": -7.7}, "Te 5p": {"electrons_per_atom": 4.2, "centre_eV": -3.26, "lower_mark_eV": -5.6, "upper_mark_eV": -0.8}}, "states_at_the_fermi_level_per_eV_per_atom": 0.36, "mean_states_per_eV_per_atom_in_ranges_from_the_fermi_level": {"−1.5 to 0 eV": 0.66, "−0.3 to 0 eV": 0.41, "0 to 0.3 eV": 0.31, "0 to 1.5 eV": 0.49}, "shares_at_the_fermi_level_percent": {"Te 5p": 71, "Ir 5d": 16, "Mn 3d": 7, "Te 5s": 2, "the rest": 5}, "states_at_the_fermi_level_per_eV_per_atom_of_its_element": {"Mn 3d": 0.16, "Ir 5d": 0.34, "Te 5s": 0.009, "Te 5p": 0.38}}, "structure": {"cell": {"a": 5.558, "b": 3.984, "c": 6.875, "beta": 90.74}, "sites": [["Mn", "1a", 0, 0, 0], ["Ir", "1f", 0, 0.5, 0.5], ["Te", "2m", 0.2536, 0, 0.3483], ["Te", "2n", 0.2519, 0.5, 0.8306]], "relaxed_in": "r²SCAN+rVV10", "starting_structure": "a calculated one from the Alexandria database"}, "ground_state": {"method": "r²SCAN+rVV10", "program": "our DFT code", "energy_above_hull_meV_per_atom": 40, "magnetic_order": "antiferromagnetic"}, "notes_on_the_results": {"notes": ["Within 1.5 eV of the Fermi level the density of states, per eV and atom and averaged over about 0.1 eV, is highest (0.95) at −1.20 eV. Within 1.5 eV of the Fermi level it is lowest (0.24) at +0.35 eV."]}, "run_times": {"this_property": ["Our DFT code, r²SCAN+rVV10 single point with density of states (12 atoms, 180 k-points, 1,020-point k-mesh for the density of states, spin-polarised): 91 s on 16 vCPUs (AMD EPYC)."]}}